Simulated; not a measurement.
{"formula": "LaPtAl", "space_group": "Pnma", "property": "surface energy and work function", "of": {"face": "(1 0 0)", "termination": "La, with Al at 0.73 Å beneath it as cut"}, "method": {"name": "r²SCAN on a slab", "program": "dft", "known_error": "In our r²SCAN tests, work functions were 0.2 eV too low on average and up to 0.7 (37 faces of 16 crystals), and five elements' mean surface energies within 21% of measurement; compounds' are untested."}, "notes": ["The surface stress is rough: in our test on one face of a metal, it went from 0.8 to 1.9 N/m with the mesh and the thickness.", "The cut breaks 16.8 La–Al (3.31 to 3.48 Å), 11.2 La–La (3.62 to 3.83 Å), 11.2 La–Pt (3.33 Å), 5.6 Al–Al (3.22 Å) and 5.6 Pt–Al (2.59 Å) bonds per nm², for the two new faces together.", "The slab is bare and stoichiometric. A learned potential (PET-OMat) chose its cut and starting positions, from which r²SCAN relaxed it. A reconstruction may have been missed, and no other thickness was tried.", "The values leave out spin–orbit coupling."], "values": {"surface_energy_J_per_m2": 1.18, "work_function_eV": 2.46, "tensile_surface_stress_averaged_over_directions_N_per_m": 1.8, "outer_atoms_move_out_from_slab_middle_A": {"La": -0.12}}, "structure": {"cell": {"a": 7.303, "b": 4.569, "c": 7.828}, "sites": [["La", "4c", 0.0384, 0.25, 0.1754], ["Pt", "4c", 0.2879, 0.25, 0.8823], ["Al", "4c", 0.1386, 0.25, 0.5661]], "relaxed_in": "r²SCAN", "starting_structure": "a calculated one from the Materials Project", "slab": {"atoms": 24, "thickness_A": 14.6, "surface_cell": {"a": 4.57, "b": 7.83, "gamma": 90.0}}}, "ground_state": {"method": "r²SCAN", "program": "dft", "energy_above_hull_meV_per_atom": 0, "magnetic_order": "none"}, "run_times": {"this_property": ["The learned potential PET-OMat, first guess at the structure, which DFT may not use (12 atoms): 10 s on 4 vCPUs (AMD EPYC).", "The learned potential PET-OMat, screening and relaxations of candidate slabs, 3 runs (at most 112 atoms): from 43 s (1 face) to 3.4 min (13 faces) on 16 vCPUs, summing to 4.8 min.", "r²SCAN relaxation in a fixed cell, 4 runs (24 atoms, cell with vacuum): from 18 s (40 k-points, 5 steps) to 66 s (32 k-points, 7 steps) on 16 vCPUs, summing to 2.6 min.", "r²SCAN single point, 7 runs: from 9 s (12 atoms, 756 k-points) to 84 s (24 atoms, 72 k-points, cell with vacuum) on 16 vCPUs, summing to 4.0 min.", "Together these used 3.1 vCPU-hours.", "These runs were for 4 cuts of its faces together."]}}